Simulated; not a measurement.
{"formula": "Nb3Cr3N", "space_group": "Fd-3m", "property": "dilute substitutional solute", "of": {"solute": "O", "on_the_site_of": "N"}, "method": {"name": "r²SCAN supercell, relaxed in a fixed cell and corrected for its strain", "program": "dft", "known_error": "In pure non-magnetic metals, plain r²SCAN missed 22 measured heats of solution by 0.13 eV on average and up to 0.5, 32 changes of volume by 0.6 Å³ and up to 3.8, with transition metals' the worst, and 18 bindings with a vacancy by 0.07 eV and up to 0.2, and all three heats at saturation were 0.3 to 0.7 eV too high; no compound was checked; no magnet was checked in this functional."}, "notes": ["The remaining notes are on the crystal's structure and ground state.", "r²SCAN can give a metal moments that are too large, or that the real one lacks, and can choose the wrong order.", "r²SCAN puts the magnetic metals Cr, Fe and Co too low in energy beside many of their compounds, so this crystal's energy above the hull may be too high."], "values": {"replaces": "N", "heat_of_solution_from_its_element_eV": -4.25, "chemical_potential_of_the_replaced_atom_for_that_heat_from_its_element_eV": -3.16, "heat_of_solution_at_saturation_eV": 0.19, "change_of_volume_Å3_per_solute_atom": 0.8}, "structure": {"origin_choice": 2, "cell": {"a": 11.461}, "sites": [["Nb", "48f", 0.4326, 0.125, 0.125], ["Cr", "16c", 0, 0, 0], ["Cr", "32e", 0.2039, 0.2039, 0.2039], ["N", "16d", 0.5, 0.5, 0.5]], "relaxed_in": "r²SCAN", "starting_structure": "a calculated one from the Materials Project"}, "ground_state": {"method": "r²SCAN", "program": "dft", "energy_above_hull_meV_per_atom": 107, "magnetic_order": "ferrimagnetic"}, "notes_on_the_results": {"notes": ["One atom of O took the place of one of N in a ferrimagnetic supercell of 56 atoms that repeats every 8.1 Å, and the atoms were relaxed in the fixed cell.", "Its heat of solution on N is −4.25 eV, counted from O₂ molecules, so dissolving it gives off heat. By these energies the host lies above a mixture of other phases, and so can't grow in equilibrium. The conditions that those would set stand in for its growth, with a chemical potential, counted from the element at 0 K, of −3.16 eV for N. At saturation the heat on N is 0.19 eV, with chemical potentials, counted from the elements at 0 K, of −4.44 eV for O and −3.16 eV for N, in equilibrium with elemental Nb, solid Nb₂N from the Materials Project and solid NbO from the Materials Project. The higher the heat at saturation, the less dissolves there. The other elements' sites weren't calculated, and may be cheaper. The host lies 107 meV per atom above its competing phases of other formulas, and is taken as level with them for the chemical potentials, which is a convention: setting them by the host and some of those phases could move a heat by many times that much.", "Relaxing moves the nearest atoms: 6 Nb by 0.03 Å outwards. The O stays on the site, and as nearest neighbours has 6 Nb at 2.20 Å. By the cell's stress and the host's bulk modulus, each atom of O would swell the crystal by 0.8 Å³, or 6% of a mean atom's volume. The O has next to no moment. It changes the crystal's net moment by +0.44 μB.", "No site between the atoms was calculated. The cell was relaxed again after the O had been pushed 0.3 Å off its place, so that no symmetry could hold it. That gained no more than 0.02 eV. A lower form may still have been missed. Zero-point motion and the entropy of vibrations are left out."]}, "run_times": {"this_property": ["Choice of a supercell: 2 s on 16 vCPUs (AMD EPYC).", "r²SCAN single point, 4 runs (spin-polarised): from 3.7 min (56 atoms, 196 k-points) to 6.8 min (28 atoms, 392 k-points) on 16 vCPUs, summing to 21 min.", "r²SCAN relaxation in a fixed cell, 3 runs (56 atoms, 25 k-points, spin-polarised): from 65 s (4 steps) to 3.1 min (5 steps) on 16 vCPUs (AMD EPYC), summing to 5.5 min.", "Together these used 7.0 vCPU-hours.", "Its runs, timed or not, include those on the perfect crystal, but not any shared ones behind its elements' energies and its competing phases."]}}